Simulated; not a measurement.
{"formula": "CaYFe2O6", "space_group": "Pmn2_1", "property": "effective masses", "method": {"name": "r²SCAN+U without spin–orbit coupling or phonons, as the bare bands' conductivity masses, averaged over each edge's carriers at 300 K", "program": "The DFT code and BoltzTraP2 26.3.1", "known_error": "We have no test on magnets, whose masses depend strongly on the functional and the U."}, "notes": ["A carrier's mass is the harmonic mean over directions.", "The distance to the next band is the least at one k-point, among the states within 0.1 eV of the edge.", "The masses are averaged over magnetic domains.", "The moments are held in their order, which a real crystal may have lost at 300 K. Another order, even of nearly the same energy, can halve or double a heavy mass.", "These masses can depend strongly on the U, and with the same U two codes differed by a quarter in one of our tests. Real carriers in such a crystal may hop as small polarons, which are left out.", "Coordinates of k are in the reciprocal axes of the conventional cell.", "The remaining notes are on the crystal's structure and ground state.", "In our tests on oxides, the gap in r²SCAN with a U missed measured ones by 0.5 eV on average, and was about as often too wide as too narrow.", "r²SCAN+U can choose the wrong magnetic order, or give one to a crystal that really has none."], "caution": "Some of these results are doubtful; see the notes after them.", "values": {"electron_mass_mₑ": 0.89, "electron_masses_by_direction_mₑ": {"along a": 0.55, "along b": 1.2, "along c": 1.4}, "electron_density_of_states_mass_mₑ": 2.0, "effective_density_of_conduction_states_at_300_K_per_cm3": 7.1e+19, "conduction_bottom_at": "zone-boundary point k = (0.5, 0.5, 0.5)", "distance_to_the_next_conduction_band_of_its_spin_eV": 1.54, "hole_mass_mₑ": 1.3, "hole_masses_by_direction_mₑ": {"along b": 0.79, "along c": 0.95, "along a": 21}, "hole_density_of_states_mass_mₑ": 1.9, "effective_density_of_valence_states_at_300_K_per_cm3": 6.7e+19, "valence_top_at": "zone-boundary point k = (0, 0, 0.5)", "distance_to_the_next_valence_band_of_its_spin_eV": 0.2}, "structure": {"cell": {"a": 7.46, "b": 5.604, "c": 5.297}, "sites": [["Ca", "2a", 0, 0.1918, 0], ["Y", "2a", 0, 0.6742, 0.4674], ["Fe", "4b", 0.2495, 0.2397, 0.4827], ["O", "2a", 0, 0.2733, 0.572], ["O", "2a", 0, 0.7771, 0.8839], ["O", "4b", 0.1983, 0.9361, 0.2888], ["O", "4b", 0.2049, 0.4475, 0.1989]], "relaxed_in": "r²SCAN+U (U = 2.5 eV on Fe)", "starting_structure": "a guess, made by putting other elements into another crystal's structure, and relaxing or resizing it with learned potentials"}, "ground_state": {"method": "r²SCAN+U", "program": "dft", "energy_above_hull_meV_per_atom": 5, "magnetic_order": "antiferromagnetic"}, "notes_on_the_results": {"notes": ["The gap of these bands, 0.33 eV, is well under HSE06's, 1.14, but HSE06 can overstate the gaps of such compounds, so either may be the nearer.", "The real crystal may be a metal, without these band edges.", "The remaining notes are on the crystal's structure and ground state.", "A distortion to a lower symmetry strains the crystal by up to 0.8% and shifts atoms by up to 0.07 Å, which is averaged out in the structure that is given."]}, "run_times": {"this_property": ["r²SCAN+U single point with band energies, 5 runs (20 atoms, 512 k-points, spin-polarised): from 2.4 min (bands at 268 k-points) to 3.1 min (bands at 122 k-points) on 16 vCPUs (AMD EPYC), summing to 14 min.", "BoltzTraP2, band interpolation and Boltzmann transport (20 atoms, 8 bands, 649 irreducible k-points): 10 s on 4 vCPUs (AMD EPYC).", "Together these used 3.6 vCPU-hours."]}}